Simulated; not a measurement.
{"formula": "CuFeSe2", "space_group": "P-42m", "property": "a calculation that gave no result", "of": "each d shell's own U and V, and the gap and moments with them", "method": {"name": "linear response for U and V, starting from the crystal as relaxed in r²SCAN", "program": "dft", "settings": {"element": "Fe"}, "in_general": "U, the repulsion within a d shell, and V, that with the ligands' p shells, come from their occupations' response to shifted levels, self-consistently in PBEsol, on the ground state's structure and magnetic order. A U belongs to its functional and orbitals, here the 2+ ions'. Gaps missed measured ones by 0.7 eV on average. A 3d oxide's valence top can be falsely O p, as in LiCoO₂. The DFT code calculates the states, their responses and each U and V. Our own scripts take means, gaps and orbitals' shares from its outputs, and the middle of any V that it gives only as a range.", "caveats": ["X-rays barely tell Cu from Fe. Here Fe is on two sites in equal numbers, as Mössbauer spectra show. The structure was published in P-42c, but lies within 0.1 Å of one in P-42m with half the cell."]}, "notes": ["Its times may leave out other runs that it had begun."], "structure": {"cell": {"a": 5.54, "c": 5.595}, "sites": [["Cu", "2e", 0.5, 0, 0], ["Fe", "1a", 0, 0, 0], ["Fe", "1c", 0, 0, 0.5], ["Se", "4n", 0.2474, 0.2474, 0.2536]], "relaxed_in": "r²SCAN", "starting_structure": "a guess, made by exchanging Cu and Fe in an entry of the Crystallography Open Database"}, "notes_on_the_results": {"notes": ["The linear response did not settle on one U and V."]}, "run_times": {"this_calculation": ["PBEsol+U+V self-consistent Hubbard parameters by DFPT with ground states and bands, with its SCF unconverged (32 atoms, 2 k-points, 2-point q-mesh, spin-polarised): 14 min on 60 vCPUs (AMD EPYC)."]}}